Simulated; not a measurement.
{"formula": "Rb3CeBi2Se6", "space_group": "C2/m", "property": "refractive index and optical absorption", "method": {"name": "r²SCAN+rVV10 by independent particles, moved to HSE06's gap, without excitons, local fields, phonons or spin–orbit coupling", "program": "dft", "known_error": "In our test on PbTe, whose gap spin–orbit coupling nearly closes, this method falsely made it a solar cell of 28% efficiency."}, "notes": ["Spin–orbit coupling, which is left out, splits a partly filled f shell, and may change the gap and this spectrum markedly.", "The onsets share the error of HSE06's gap. We have no test on such magnets, and in our tests on 44 magnetic insulators of 3d metals HSE06 missed the measured gap by 0.7 eV on average.", "Coordinates of k are in the reciprocal axes of the conventional cell.", "The remaining notes are on the crystal's structure and ground state.", "r²SCAN leaves the 4f electron of trivalent Ce at the Fermi level, which can make an insulator a metal. A partly filled 4f shell has several states in r²SCAN, and a calculation can end in one that is up to 0.1 eV per atom above the lowest.", "The ground state's two gaps alone don't show whether spin–orbit coupling has inverted the bands.", "With spin–orbit coupling a gap in r²SCAN+rVV10 is usually too narrow, unless the bands are inverted, so it needn't be nearer the real one than the gap without.", "r²SCAN+rVV10 can choose the wrong magnetic order, or give one to a crystal that really has none."], "caution": "Some of these results are doubtful; see the notes after them.", "values": {"refractive_index_at_long_wavelengths": 2.41, "electronic_permittivity": 5.81, "refractive_index_at_589_nm": 2.54, "refractive_index_at_589_nm_by_polarisation": {"perpendicular to the ab plane": 2.39, "along b": 2.61, "along a": 2.61}, "birefringence_at_long_wavelengths": 0.174, "birefringence_at_589_nm": 0.215, "abbe_number": null, "onset_of_direct_absorption_at_1_per_μm_eV": 4.24, "onset_above_band_gap_eV": 1.59, "onset_of_direct_absorption_at_10_per_μm_eV": 4.43, "direct_absorption_at_589_nm_per_μm": 0, "efficiency_of_an_ideal_solar_cell_0.5_μm_thick_by_direct_absorption_percent": 1.4}, "structure": {"cell": {"a": 7.492, "b": 12.98, "c": 8.296, "beta": 107.52}, "sites": [["Rb", "2a", 0, 0, 0], ["Rb", "4g", 0, 0.3333, 0], ["Ce", "2d", 0, 0.5, 0.5], ["Bi", "4h", 0, 0.1667, 0.5], ["Se", "4i", 0.2317, 0, 0.7045], ["Se", "8j", 0.2364, 0.3318, 0.7045]], "relaxed_in": "r²SCAN+rVV10", "starting_structure": "a calculated one from the Alexandria database"}, "ground_state": {"method": "r²SCAN+rVV10", "program": "dft", "energy_above_hull_meV_per_atom": 0, "magnetic_order": "ferromagnetic", "kind_of_order_is_decided_in_this_method": false}, "notes_on_the_results": {"notes": ["Spin–orbit coupling takes much of r²SCAN+rVV10's gap, so this spectrum, which lacks it, may be far from the real one.", "Every transition is moved up by 1.69 eV, which makes the least direct gap 2.65 eV, as in HSE06. That is also its band gap, to within 0.02 eV.", "The transition across r²SCAN+rVV10's least direct gap, at the zone-boundary point k = (0, 0, 0.5), is forbidden or nearly so: its Kane energy 2|p|²/m is under 0.01 eV. The first transition at that point whose mean Kane energy is 1 eV or more lies 1.86 eV higher.", "Direct absorption that is under 1 per μm, but can still matter in a thick piece, begins at the least direct gap of 2.65 eV.", "The polarisations' onsets lie close together: their spread, from where one reaches 1 per μm to where all do, is 0.06 eV.", "Up to 10 eV, the mean ε₂, smoothed by 0.1 eV, has peaks of 17 at 5.2 eV and 6.2 at 8.2 eV.", "The mean index rises by 0.1026 from 656 to 486 nm, for an Abbe number of 15.0, which doesn't count, since the crystal absorbs at or near those wavelengths.", "Sunlight (AM1.5G) offers 4.6 mA/cm² above the band gap of 2.64 eV, of which a film 500 nm thick on a mirror, with no reflection at its front, absorbs 0.7. With only the radiative loss of a perfect absorber with that gap, a film's efficiency would be 1.4%. That is as uncertain as the absorption near the edge.", "The shift exceeds the gap that it corrects, so the strength of the absorption near the edge is uncertain. Where that absorption is strong, the index is uncertain too, even at long wavelengths. In a magnet one shift for all transitions is crude, and those within an ion's own shell, which colour many such crystals, are missing. With Bi, spin–orbit coupling could lower the edge by anything from almost nothing to about 1.2 eV, and no value from this spectrum is corrected for that. If p, d or f levels of Bi form a band edge, spin–orbit coupling mixes them, which can brighten a weak or forbidden transition, though not one that parity forbids. r²SCAN+rVV10 misplaces the f levels of Ce, so the transitions from or to them are unreliable.", "The remaining notes are on the crystal's structure and ground state.", "The magnetic order is undecided, since the lowest states are too close to rank with confidence. The spins lie 7.5 Å or more apart and hardly couple, so they would be paramagnetic at all but the lowest temperatures.", "Beside the open 4f shell of trivalent Ce, the gap in r²SCAN+rVV10 usually opens at the 4f levels, and one of this size was typically a third of HSE06's in our tests."]}, "run_times": {"this_property": ["HSE06 single point with band energies (12 atoms, 3×3×3 k-mesh, bands at 6 k-points, spin-polarised): 6.9 min on 16 vCPUs (Intel Xeon).", "r²SCAN+rVV10 single point with independent-particle optics, 2 runs (12 atoms, 100 k-points, spin-polarised): 4.1 min (1 k-point for the optics, 32 empty bands) and 24 min (79 empty bands, k·p interpolation between the k-points) on 16 vCPUs.", "Together these used 9.3 vCPU-hours."]}}